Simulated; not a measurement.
{"formula": "MnFeIrAl", "space_group": "F-43m", "property": "altermagnetism and spin splitting", "method": {"name": "r²SCAN", "program": "dft", "known_error": "Its classing of a given order agreed with a second analysis for all 137 antiferromagnets in our tests, so it is as sure as the calculated order and structure."}, "notes": ["The values leave out spin–orbit coupling.", "The remaining notes are on the crystal's structure and ground state.", "r²SCAN puts the magnetic metals Cr, Fe and Co too low in energy beside many of their compounds, so one that has been made can seem unstable, most of all where that element is among its competing phases.", "r²SCAN can give a metal moments that are too large, or that the real one lacks, and can choose the wrong order."], "caution": "The crystal's structure or ground state is in some doubt; see the notes after the results.", "values": {"is_altermagnet": false, "largest_spin_moment_within_a_sphere_μB": 3.45, "best_other_order_less_best_altermagnet_meV_per_magnetic_atom": -31}, "structure": {"cell": {"a": 5.95}, "sites": [["Mn", "4a", 0, 0, 0], ["Fe", "4c", 0.25, 0.25, 0.25], ["Ir", "4d", 0.75, 0.75, 0.75], ["Al", "4b", 0.5, 0.5, 0.5]], "relaxed_in": "r²SCAN", "starting_structure": "a calculated one from the Open Quantum Materials Database"}, "ground_state": {"method": "r²SCAN", "program": "dft", "energy_above_hull_meV_per_atom": 87, "magnetic_order": "antiferromagnetic"}, "notes_on_the_results": {"notes": ["In the calculated order, spins are opposed in 1/4 of the Fe–Mn pairs at 2.58 Å. The real crystal's pattern can be another.", "It isn't an altermagnet, since a translation takes one spin's atoms to the other's, which makes the two spins' bands the same at every k-point. Of the orders that were searched, the best altermagnet lies 31 meV per Mn or Fe atom higher. That compares the best order of each sort on the structure and k-points of the search's rougher runs, and so leaves out what each gains by relaxing.", "The remaining notes are on the crystal's structure and ground state.", "In its magnetic order, a distortion strains the crystal by up to 1.1% and shifts atoms by up to 0.04 Å, which is averaged out in the structure that is given."]}}